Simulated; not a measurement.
{"formula": "RbIn2TiBr6", "space_group": "P-1", "property": "effective masses", "method": {"name": "r²SCAN+U+rVV10 without spin–orbit coupling or phonons, as the bare bands' conductivity masses, averaged over each edge's carriers at 300 K", "program": "The DFT code and BoltzTraP2 26.3.1"}, "notes": ["A carrier's mass is the harmonic mean over directions.", "The distance to the next band is the least at one k-point, among the states within 0.1 eV of the edge.", "A density-of-states mass is that of one band with both spins which would hold as many carriers.", "Spin–orbit coupling on its heavy atoms can change the masses markedly.", "The moments are held in their order, which a real crystal may have lost at 300 K. Another order, even of nearly the same energy, can halve or double a heavy mass.", "These masses can depend strongly on the U, and with the same U two codes differed by a quarter in one of our tests. Real carriers in such a crystal may hop as small polarons, which are left out.", "Coordinates of k are in the reciprocal axes of the conventional cell.", "The remaining notes are on the crystal's structure and ground state.", "In our tests on five chlorides and bromides, the gap in r²SCAN with a U was up to 1.5 eV too narrow.", "r²SCAN+U+rVV10 can choose the wrong magnetic order, or give one to a crystal that really has none.", "A U can give moments to a compound with one d electron that really has none, as it does the metal SrVO₃, and VO₂, whose ions really pair.", "With a U, an order of the d orbitals can distort a crystal far more than it really does."], "caution": "Some of these results are doubtful; see the notes after them.", "values": {"electron_mass_mₑ": 3.9, "electron_masses_by_direction_mₑ": {"at 4° from b": 2.1, "at 23° from c": 5.0, "at 12° from the normal to the bc plane": 9.3}, "electron_density_of_states_mass_mₑ": 2.7, "effective_density_of_conduction_states_at_300_K_per_cm3": 1.1e+20, "conduction_bottom_at": "Γ", "distance_to_the_next_conduction_band_of_its_spin_eV": 0.01, "distance_to_the_conduction_bottom_of_the_other_spin_eV": 0.63, "hole_mass_mₑ": 1.8, "hole_masses_by_direction_mₑ": {"at 5° from a": 1.0, "at 18° from [1−1−1]": 2.4, "at 16° from [01−1]": 4.5}, "hole_density_of_states_mass_mₑ": 1.3, "effective_density_of_valence_states_at_300_K_per_cm3": 3.9e+19, "valence_top_at": "zone-boundary point k = (0.5, 0.5, 0.5)", "distance_to_the_next_valence_band_of_its_spin_eV": 0.65, "distance_to_the_valence_top_of_the_other_spin_eV": 0.6}, "structure": {"cell": {"a": 7.366, "b": 7.392, "c": 7.421, "alpha": 70.27, "beta": 69.88, "gamma": 70.72}, "sites": [["Rb", "1a", 0, 0, 0], ["In", "2i", 0.2642, 0.2836, 0.2567], ["Ti", "1h", 0.5, 0.5, 0.5], ["Br", "2i", 0.178, 0.6695, 0.3745], ["Br", "2i", 0.3237, 0.6233, 0.8236], ["Br", "2i", 0.3789, 0.1818, 0.6675]], "relaxed_in": "r²SCAN+U+rVV10 (U = 1.4 eV on Ti)", "starting_structure": "a calculated one from the Alexandria database"}, "ground_state": {"method": "r²SCAN+U+rVV10", "program": "dft", "energy_above_hull_meV_per_atom": 47, "magnetic_order": "ferromagnetic", "kind_of_order_is_decided_in_this_method": false}, "notes_on_the_results": {"notes": ["The remaining notes are on the crystal's structure and ground state.", "The crystal's relaxation moved far from the starting structure.", "The crystal's relaxation began in space group R3 with 10 atoms in the primitive cell, and didn't keep that symmetry.", "The magnetic order is undecided, since the lowest states are too close to rank with confidence. The spins lie 7.4 Å or more apart and hardly couple, so they would be paramagnetic at all but the lowest temperatures.", "The gap depends on the order: in r²SCAN+U+rVV10 and on the same k-points, another state, with opposed spins and no net moment, has a gap that is 0.30 eV wider."], "on_the_method": {"known_error": "We have no test on magnets or on bands as narrow as its electrons', whose masses depend strongly on the functional and the U, and whose real carriers often hop as small polarons."}}, "run_times": {"this_property": ["r²SCAN+U+rVV10 single point with band energies, 5 runs (10 atoms, 144 k-points, spin-polarised): from 73 s (bands at 262 k-points) to 1.9 min (bands at 320 k-points) on 16 vCPUs (Intel Xeon), summing to 7.2 min.", "BoltzTraP2, band interpolation and Boltzmann transport (10 atoms, 3 bands, 600 irreducible k-points): 8 s on 4 vCPUs (AMD EPYC).", "Together these used 1.9 vCPU-hours."]}}